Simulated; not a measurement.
{"material": "A free film of tetragonal (P4₂/nmc) Hf0.5Zr0.5O2 with (101) faces, 5 layers of cations thick, in a 1×2 cell, at its crystal's own lattice, bare", "series": ["A free film of tetragonal (P4₂/nmc) Hf0.5Zr0.5O2 with (101) faces, 5 layers of cations thick, at its crystal's own lattice, bare. What changes is the cell, in which a larger one allows more reconstructions.", "A free film of a compound in the phase tetragonal (P4₂/nmc) with (101) faces, 5 layers of cations thick, in a 1×2 cell, at its crystal's own lattice, bare. What changes is the compound.", "A free film of tetragonal (P4₂/nmc) Hf0.5Zr0.5O2 with (101) faces, in a 1×2 cell, at its crystal's own lattice, bare. What changes is the thickness."], "method": "Plane-wave PAW DFT in VASP 6.6.1, with static nuclei and a 600 eV cutoff, on a neutral periodic film of Hf20Zr20O80 with 14 Å of vacuum and a dipole correction. It was cut from the crystal's r²SCAN+rVV10 structure (indexed on a cell of 3.580, 3.580 and 5.181 Å at 90.0°, 90.0° and 90.0°), with a face of 7.159 × 14.487 Å at 60.4°. Hf and Zr fill alternate planes, which cross the film. Energies are on a 1×1 k-mesh that is shifted off Γ. Levels are on a 2×1 one with Γ, which can miss a band's edge, and so are HSE06's energies, as differences from r²SCAN+rVV10's. One-shot HSE06 is HSE06's energy and levels on r²SCAN+rVV10's orbitals, without self-consistency. There is no vibrational energy, substrate or electrode. The learned potential PET-MAD, with an electrostatic term of ours, relaxed 824 arrangements of a face on 1 cut between the layers of cations, with the inside held, and then 22 whole films. It also relaxed 1 start made from the forms that like films take at another thickness or strain, in a smaller cell or in a like compound, or from its own with Hf and Zr exchanged. With steps from PET-MAD, r²SCAN+rVV10 relaxed 4 structures, and this is the lowest that keeps the phase. The others ended +0.00, +0.06 and -0.21 eV from it. No larger cell was searched, and no other phase unless this film or a like one fell into it. Every atom was free, with no symmetry. The other functionals' values are single points on that structure and on its crystal's. By our own marks, a film keeps its phase if at most a twentieth of its middle layers' bonds break, as few are new, and as vectors they lie within 0.3 Å of the crystal's on average, and keep 40% of the differences between their lengths. A bond that moves by over 1.2 Å counts as broken.", "known_errors": ["r²SCAN+rVV10's bare surface energies, as means over Wulff shapes, against 17 measured on oxides, nearly all by calorimetry on powders: 28% off on average (our mark is 25%), and 7 are too large in size; the changes between them are 79% off (mark 50%), and 37 of 49 go the right way. This missed our marks. The measurements disagree too: monoclinic ZrO2 has 3.45 J/m² by its heat of solution (Radha et al., 2009), and 1.93 by that of adsorbing water (Drazin and Castro, 2015).", "r²SCAN+rVV10's shifts of the outer atoms, against 18 from diffraction on TiO2, Al2O3, MgO and ZnO: 64% off on average (our mark is 40%), and 12 are too large in size; 16 of 18 have the right sign. This missed our marks.", "The crystals' ionisation energies in HSE06, one-shot or self-consistent, against 9 from photoemission on oxides and GaN: 7% off on average (our mark is 10%), and 3 are too large in size; the changes between them are 71% off (mark 50%), and 24 of 27 go the right way. This missed our marks.", "A search with twice the effort, from another seed, found a lower form, by over 0.02 J/m², in 0 of 40 bare films that keep their phase. The largest gain was 0.00 J/m², or 0% of their mean surface energy.", "The records give the forms so found, but a film with no such start may have missed as much.", "In PBEsol, Quantum ESPRESSO's energies for each area differ from VASP's by 1.1% on average, in 82 of our bare films.", "On average over the 306 of our bare Hf0.5Zr0.5O2 films that had both, one-shot HSE06 differs from self-consistent HSE06 by 0.2% in the energy for each area, +0.05 eV (+0.6%) in the ionisation energy and +0.13 eV (+2.4%) in the gap."], "doubts": ["Some of these results are doubtful; see the notes after them."], "thickness_at_the_crystal's_density_nm": 1.47, "r²SCAN+rVV10_phase": "Of the 128 bonds that its middle has as cut, it has broken 0, and it has made 0 new. As vectors they lie 0.09 Å from the crystal's, and have 96% of the differences between their lengths. The coordination there is 6.8. So it keeps its phase. It is only metastable, as another film that was found lies 0.21 eV a cell (5 meV per cation) lower in r²SCAN+rVV10, at the same lattice. Of the 128 bonds that that one's middle has as cut, it has broken 15, and it has made 0 new. As vectors they lie 0.33 Å from the crystal's, and have 106% of the differences between their lengths. The coordination there is 6.7. So it has left its phase, as it was cut. Of the compound's crystals that we calculated, each turned and strained to fit, the nearest to its middle is tetragonal (P4₂/nmc), with the atoms a root-mean-square 0.28 Å off, and the next is polar orthorhombic (Pca2₁), at 0.44 Å. That is no close fit.", "energies": {"about": "The film's energy over that of its crystal, for the area of its two faces, so it's their mean.", "surface_energy_J_per_m2": {"r²SCAN+rVV10": 1.487, "r²SCAN": 1.248, "PBEsol": 1.19, "LDA": 1.426, "one-shot HSE06": 1.142, "spread_as_percent_of_the_main_value": 23}, "the_compound's_usual_phase": "monoclinic (P2₁/c)", "the_film's_energy_over_that_phase's_crystal_meV_per_cation": {"r²SCAN+rVV10": 513.2, "r²SCAN": 465.3, "PBEsol": 441.6, "LDA": 485.8, "one-shot HSE06": 447.2}, "its_own_crystal's_part_of_that_meV_per_cation": {"r²SCAN+rVV10": 94.9, "r²SCAN": 114.1, "PBEsol": 106.6, "LDA": 84.7, "one-shot HSE06": 125.9}}, "r²SCAN+rVV10_stress": {"about": "The film's stress beyond its crystal's, as the mean of its two faces. It's positive where a face would shrink, and x is along the cell's first axis.", "surface_stress_N_per_m": {"xx": 3.39, "yy": 4.66, "xy": -0.01}}, "levels_eV": {"the_top's_vacuum_over_the_bottom's": {"r²SCAN+rVV10": -0.04, "r²SCAN": -0.04, "PBEsol": -0.03, "LDA": -0.02}, "about_the_edges": "Against the vacuum beside each face. The film's own edges are its last filled and first empty levels, wherever in the film they lie. The crystal's edges are those of the bulk, placed by the mean potential at the middle layers' cations, so they leave out surface states and confinement.", "the_film's_own_edges": {"r²SCAN+rVV10": {"top": {"ionisation_energy": 7.26, "electron_affinity": 2.68}, "bottom": {"ionisation_energy": 7.3, "electron_affinity": 2.72}, "gap": 4.58}, "one-shot HSE06": {"top": {"ionisation_energy": 8.0, "electron_affinity": 2.18}, "bottom": {"ionisation_energy": 8.03, "electron_affinity": 2.21}, "gap": 5.82}}, "the_crystal's_edges": {"r²SCAN+rVV10": {"top": {"ionisation_energy": 7.57, "electron_affinity": 2.74}, "bottom": {"ionisation_energy": 7.6, "electron_affinity": 2.78}, "gap": 4.82}, "one-shot HSE06": {"top": {"ionisation_energy": 8.27, "electron_affinity": 2.24}, "bottom": {"ionisation_energy": 8.3, "electron_affinity": 2.27}, "gap": 6.03}}}, "r²SCAN+rVV10_structure": {"about": "Coordinations are Hoppe's effective ones, with their weighted bond lengths. An anion's charge is Bader's, with its hydrogens'. A face's anions are those down to 1.2 Å under its outer layer of cations.", "space_group_within_0.05_A": "Pc", "its_cut_leaves_two_like_faces": true, "the_crystal": {"coordination": 6.7, "bond_A": 2.15, "bader_charge_e": 2.68, "anions": ["16 O on 4 cations at 2.22 Å, -1.34 e"]}, "layers_of_cations_from_the_top": {"coordination": [5.7, 6.8, 6.8, 6.9, 5.8], "bond_A": [2.129, 2.145, 2.15, 2.152, 2.135], "bader_charge_e": [2.65, 2.68, 2.68, 2.68, 2.66]}, "spacings_between_them_A": [2.905, 2.948, 2.941, 2.903], "their_changes_from_the_crystal's_percent": [-1.4, 0.1, -0.1, -1.4], "each_face's_anions_and_any_foreign_ones_inside": {"top": ["2 O on 2 cations at 2.03 Å, -1.27 e", "8 O on 3 cations at 2.19 Å, -1.34 e", "6 O on 4 cations at 2.20 Å, -1.34 e"], "bottom": ["2 O on 2 cations at 2.06 Å, -1.30 e", "6 O on 3 cations at 2.22 Å, -1.34 e", "8 O on 4 cations at 2.21 Å, -1.34 e"]}, "cell_A": [[7.159, 0.0, 0.0], [7.159, 12.594, 0.0], [0.0, 0.0, 27.7]], "fractional_positions": {"O": "0.8618 0.8220 0.7475; 0.9930 0.3223 0.7475; 0.4314 0.8031 0.7403; 0.4609 0.3031 0.7403; 0.4375 0.0355 0.7344; 0.9899 0.5358 0.7344; 0.9437 0.0390 0.7334; 0.4769 0.5390 0.7334; 0.0755 0.1602 0.6873; 0.1030 0.6601 0.6872; 0.5851 0.1382 0.6857; 0.6371 0.6382 0.6857; 0.6663 0.3586 0.6813; 0.1155 0.8586 0.6813; 0.6147 0.8662 0.6753; 0.1515 0.3664 0.6753; 0.2300 0.9818 0.6406; 0.3054 0.4818 0.6405; 0.7702 0.9703 0.6348; 0.7877 0.4704 0.6348; 0.7833 0.1941 0.6279; 0.3271 0.6942 0.6279; 0.2887 0.1979 0.6247; 0.8143 0.6979 0.6246; 0.4319 0.3153 0.5831; 0.4364 0.8153 0.5830; 0.9310 0.3035 0.5825; 0.9607 0.8036 0.5825; 0.4584 0.0228 0.5744; 0.9951 0.5228 0.5743; 0.9611 0.0260 0.5722; 0.4856 0.5261 0.5721; 0.5834 0.1408 0.5311; 0.6337 0.6409 0.5311; 0.1035 0.1365 0.5297; 0.1221 0.6366 0.5296; 0.1350 0.3547 0.5206; 0.6541 0.8549 0.5206; 0.6358 0.3591 0.5180; 0.1448 0.8591 0.5180; 0.7786 0.4729 0.4773; 0.7745 0.9729 0.4773; 0.2770 0.4686 0.4773; 0.2844 0.9687 0.4772; 0.7993 0.1854 0.4675; 0.3289 0.6854 0.4675; 0.2974 0.1874 0.4654; 0.8263 0.6875 0.4654; 0.4412 0.2993 0.4235; 0.4590 0.7994 0.4235; 0.9302 0.3004 0.4234; 0.9676 0.8004 0.4234; 0.4790 0.5191 0.4146; 0.9812 0.0193 0.4145; 0.9814 0.5200 0.4140; 0.4776 0.0199 0.4139; 0.6282 0.6310 0.3706; 0.6082 0.1311 0.3706; 0.1041 0.1336 0.3698; 0.1276 0.6337 0.3698; 0.1378 0.3494 0.3607; 0.6626 0.8493 0.3606; 0.1655 0.8521 0.3599; 0.6290 0.3519 0.3599; 0.7735 0.4614 0.3197; 0.8023 0.9617 0.3196; 0.3062 0.9650 0.3178; 0.2619 0.4651 0.3178; 0.7995 0.1835 0.3109; 0.3322 0.6838 0.3109; 0.8321 0.6787 0.3091; 0.3085 0.1792 0.3091; 0.9745 0.7921 0.2640; 0.9400 0.2920 0.2639; 0.4398 0.2953 0.2628; 0.4684 0.7955 0.2627; 0.4617 0.5175 0.2559; 0.0027 0.0174 0.2558; 0.5279 0.0106 0.2526; 0.9489 0.5101 0.2525", "Zr": "0.2730 0.9570 0.7133; 0.3117 0.4571 0.7132; 0.7639 0.9580 0.7116; 0.8186 0.4581 0.7115; 0.1079 0.1258 0.6058; 0.1392 0.6259 0.6057; 0.6109 0.1205 0.6050; 0.6467 0.6206 0.6049; 0.4559 0.2889 0.4990; 0.4652 0.7889 0.4990; 0.9553 0.2855 0.4981; 0.9722 0.7857 0.4981; 0.7993 0.4511 0.3937; 0.7976 0.9510 0.3936; 0.3003 0.9496 0.3921; 0.2993 0.4495 0.3921; 0.1591 0.6172 0.2896; 0.1056 0.1170 0.2895; 0.6208 0.1085 0.2881; 0.6610 0.6081 0.2880", "Hf": "0.7959 0.7210 0.7085; 0.2608 0.2212 0.7084; 0.3283 0.7050 0.7054; 0.7604 0.2050 0.7054; 0.1248 0.8791 0.6071; 0.6157 0.3792 0.6071; 0.6429 0.8709 0.6015; 0.1140 0.3709 0.6014; 0.4579 0.0411 0.4986; 0.9587 0.5412 0.4986; 0.9686 0.0354 0.4977; 0.4594 0.5354 0.4977; 0.7838 0.2033 0.3922; 0.3084 0.7034 0.3921; 0.2902 0.2004 0.3909; 0.8077 0.7004 0.3909; 0.1494 0.8682 0.2861; 0.6133 0.3681 0.2861; 0.1170 0.3673 0.2860; 0.6469 0.8674 0.2859"}}, "notes_on_the_results": {"doubts": ["No barrier towards the lower film was calculated, so this one may only rest on a shoulder on the way there."]}, "run_times": ["a crystal's r²SCAN+rVV10 relaxation in VASP, with steps from PET-MAD, 5 runs (12 to 24 atoms): 246 to 776 s each on 16 vCPUs (AMD EPYC, Intel Xeon).", "a search of the faces with the learned potential PET-MAD, 4 runs (60 to 120 atoms): 301 to 2,203 s each on 16 vCPUs (AMD EPYC, Intel Xeon).", "a film's r²SCAN+rVV10 relaxation in VASP, with steps from PET-MAD, 6 runs (60 atoms): 713 to 1,944 s each on 16 vCPUs (AMD EPYC, Intel Xeon).", "a film's r²SCAN+rVV10 relaxation in VASP, with steps from PET-MAD, 4 runs (120 atoms): 1,369 to 2,354 s each on 32 vCPUs (AMD EPYC, Intel Xeon).", "relaxations with the learned potential PET-MAD, 2 runs (60 to 120 atoms): 79 to 119 s each on 8 vCPUs (AMD EPYC, Intel Xeon).", "a film's single points in VASP, in r²SCAN+rVV10, r²SCAN, PBEsol and the LDA, with Bader's charges by critic2 (120 atoms): 2,930 s on 32 vCPUs (AMD EPYC).", "a film's one-shot HSE06 single point in VASP, after one in r²SCAN+rVV10 (120 atoms): 1,362 s on 32 vCPUs (AMD EPYC).", "a crystal's single points in VASP, in r²SCAN+rVV10, r²SCAN, PBEsol and the LDA, with Bader's charges by critic2 (24 atoms): 556 s on 8 vCPUs (Intel Xeon).", "a crystal's one-shot HSE06 single point in VASP, after one in r²SCAN+rVV10 (24 atoms): 229 s on 16 vCPUs (Intel Xeon).", "a crystal's single points in VASP, in r²SCAN+rVV10, r²SCAN, PBEsol and the LDA, with Bader's charges by critic2, 2 runs (12 atoms): 192 to 322 s each on 16 vCPUs (AMD EPYC).", "a crystal's one-shot HSE06 single point in VASP, after one in r²SCAN+rVV10, 2 runs (12 atoms): 203 to 210 s each on 8 vCPUs (AMD EPYC)."]}